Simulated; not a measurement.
{"formula": "Mg4Ta2O9", "space_group": "P-3c1", "property": "relaxed structure and ground state", "method": {"name": "PBE", "program": "VASP 6.6.1", "in_general": "The crystal is relaxed with density functional theory in VASP, a plane-wave PAW code, using PBE, a GGA functional, with spin. DFT starts from a learned potential's guess (PET-MAD or PET-OMat) where that lies near the starting structure, and from the starting structure too where the guess goes far. A few collinear magnetic orders are tried wherever a moment survives, and the relaxation keeps the starting symmetry unless such an order lowers it. All this is at 0 K, for perfectly ordered crystals, without zero-point energy, spin–orbit coupling, a Hubbard U or long-range dispersion forces. VASP gives the energies, forces and stresses, and our own optimiser moves the atoms and the cell, with the stress corrected for the finite cutoff."}, "values": {"volume_Å3_per_atom": 11.11, "density_g_per_cm3": 6.01, "formation_energy_eV_per_atom": -2.818, "band_gap_eV": 4.26, "least_direct_gap_eV": 4.28, "magnetic_order": "none"}, "structure": {"cell": {"a": 5.21, "c": 14.182}, "sites": [["Mg", "4d", "1/3", "2/3", 0.0165], ["Mg", "4d", "1/3", "2/3", 0.3089], ["Ta", "4c", 0, 0, 0.1429], ["O", "6f", 0.288, 0, 0.25], ["O", "12g", 0.0287, 0.3454, 0.9152]], "relaxed_in": "PBE", "starting_structure": "a measured one from the Crystallography Open Database", "before_relaxation": {"space_group": "P-3c1", "cell": {"a": 5.165, "c": 14.046}, "sites": [["Mg", "4d", "1/3", "2/3", 0.0164], ["Mg", "4d", "1/3", "2/3", 0.3085], ["Ta", "4c", 0, 0, 0.1426], ["O", "6f", 0.29, 0, 0.25], ["O", "12g", 0.033, 0.351, 0.914]]}}, "measured": ["Measured at an unlisted temperature: a = 5.165 Å and c = 14.046 Å (Halle and Müller-Buschbaum, Zeitschrift für anorganische und allgemeine Chemie, 1988; COD 2002422). The relaxed volume is 2.7% larger. In the measured cell, the relaxed fractional coordinates put every atom within 0.04 Å of its measured place."], "notes_on_the_results": {"notes": ["Relaxed Mg₄Ta₂O₉: space group P-3c1, 30 atoms in the primitive cell, 11.11 Å³ per atom, 6.01 g/cm³", "Neighbours: Mg1 has 6 O (3 at 2.09 and 3 at 2.17 Å) [MgO₆ octahedron, angles 81 to 100°]. Mg2 has 6 O (3 at 2.04 and 3 at 2.22 Å) [MgO₆ octahedron, angles 79 to 104°]. Ta has 6 O (3 at 1.92 and 3 at 2.13 Å) [TaO₆ octahedron, uneven bonds, angles 75 to 103°]. O1 has 2 Mg at 2.04 Å and 2 Ta at 2.13 Å. O2 has 1 Ta at 1.92 Å and 3 Mg (1 at 2.09, 1 at 2.17 and 1 at 2.22 Å). The shortest Mg–Mg distance is 2.94 Å, Ta–Ta 3.04 Å and Mg–Ta 3.08 Å.", "Formation energy: −2.818 eV per atom, from hcp Mg (space group P6_3/mmc), bcc Ta (space group Im-3m) and O₂ molecules.", "Magnetism: no moments survive from a start with parallel spins.", "Band gap (PBE): 4.26 eV, indirect, from K to Γ. The least direct gap is 4.28 eV, at Γ."]}, "run_times": {"this_calculation": ["VASP, PBE single point, 2 runs (30 atoms): 2.5 min (72 k-points) and 8.2 min (36 k-points, spin-polarised, light settings) on 32 vCPUs (AMD EPYC).", "The learned potential PET-OMat, finite-difference Hessian to precondition DFT's relaxation (30 atoms): 14 s on 4 vCPUs (AMD EPYC).", "VASP, PBE relaxation (30 atoms, 36 k-points, 3 steps): 7.6 min on 32 vCPUs (AMD EPYC).", "VASP, PBE single point with band energies (30 atoms, 36 k-points, bands at 65 k-points): 4.7 min on 32 vCPUs (AMD EPYC).", "Together these used 12 vCPU-hours."]}}